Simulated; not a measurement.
{"formula": "SrZrO3", "space_group": "I4/mcm", "property": "point defect", "of": {"defect": "Sr vacancy"}, "method": {"name": "r²SCAN supercell at one k-point, searched from several starting structures in PBEsol, corrected for its size, and set against HSE06's band edges", "program": "VASP 6.6.1, with our DFT code for the band edges and the permittivity, and pydefect 0.10.1 for the correction", "known_error": "This sort of defect wasn't checked systematically, but donors' levels deeper than 0.1 eV were 0.4 eV from measured ones on average, and anion vacancies' 0.6 eV; formation energies were 0.5 eV off for Schottky and Frenkel pairs, nearly all in halides, and a like calculation of neutral oxygen vacancies was 0.8 eV off."}, "notes": ["Charges from +2 to −2 were calculated, in a supercell of 60 atoms whose images lie 10.0 Å apart. There, at one mean-value k-point, away from Γ, VASP relaxed 31 defect structures with PBEsol, and then, with r²SCAN, the best at each charge that the defect held. A relaxation stops, often at its first step in the second functional, once it is predicted to gain under 4 meV more in the first or 8 meV in the second, and that gain is counted. One that runs out of steps may have up to 50 meV left. The size correction (after Kumagai and Oba) uses a static permittivity of 30 to 52 by axis.", "Only the nearest neighbours are listed, so longer bonds may be left out.", "The remaining notes are on the crystal's structure and ground state.", "A real form can lie above another if it is made at high pressure or temperature. DFT can also misrank two forms, as r²SCAN puts rutile above anatase, and hcp Co above bcc.", "The gap in r²SCAN is typically 20 to 30% too narrow, by our tests."], "caution": "Some of these results are doubtful; see the notes after them.", "values": {"stable_charges": null, "transition_levels": null, "formation_energy_with_fermi_level_at_valence_band_top_eV": null, "formation_energy_with_fermi_level_in_mid_gap_eV": null}, "structure": {"cell": {"a": 5.771, "c": 8.358}, "sites": [["Sr", "4b", 0, 0.5, 0.25], ["Zr", "4c", 0, 0, 0], ["O", "4a", 0, 0, 0.25], ["O", "8h", 0.192, 0.692, 0]], "relaxed_in": "r²SCAN", "starting_structure": "a calculated one from the Materials Project"}, "ground_state": {"method": "r²SCAN", "program": "our DFT code", "energy_above_hull_meV_per_atom": 10, "magnetic_order": "none"}, "notes_on_the_results": {"notes": ["The perfect crystal gains by a distortion that a defect or a carrier set off in another calculation, so it is probably unstable at 0 K, and these numbers are for the undistorted form.", "The band edges are HSE06's, by our DFT code, 5.2 eV apart. Aligned by the mean electrostatic potential, HSE06's valence-band top lies 0.71 eV below r²SCAN's, and its conduction-band bottom 0.29 eV above r²SCAN's, whose gap is 4.22 eV with the supercell's settings. Unless it is said below, a deep level stays put while those edges move, so its depth changes by that edge's shift.", "The defect's levels aren't settled, since at a charge of +2 the whole cell rearranged. Started from the same rearrangement, the perfect supercell gains nothing that matters in PBEsol, so the rearrangement is the defect's own, and reaches too far for this cell.", "The study goes on without counting those runs of the defect, so none of the numbers below is settled. That leaves no calculated state at a charge of +2, though one there may be stable. It may lie far lower, so any formation energy below may be far too high, and any charge beyond those that were calculated is a guess. As the Fermi level rises through the gap, the defect's charge goes from 0 to −1, then −2. (0/−1) isn't settled: it comes out 0.31 eV above the valence-band top and 4.91 eV below the conduction-band bottom, but would move towards the trapped hole's level by as much as that one is too deep. The crossing (0/−2) doesn't depend on that, and lies 0.68 eV above the valence-band top. (−1/−2) lies 1.04 eV above the valence-band top and 4.18 eV below the conduction-band bottom: its hole traps itself on a single O (one with 2 Sr and 2 Zr neighbours). That comes from the closed shell's own orbital, counted from the band edge, which avoids the self-interaction that spreads such a carrier. This level moves with that edge, so HSE06's shift is no part of its depth.", "At a charge of −2, its 8 nearest O (at first 2.61 to 2.89 Å away) move about 0.2 Å outwards. At a charge of 0, one O atom nearby moves 2.3 Å, and then has 1 O at 1.51 Å. At a charge of −1 the defect has the trapped hole. 76% of its orbital is on one O. The O's 2 bonds to Zr, of 2.07 Å, lengthen by 0.14 Å, and its 2 bonds to Sr, of 2.56 to 2.96 Å, lengthen by between 0.25 and 0.34 Å. The O moves 0.45 Å relative to those neighbours.", "Formation energy, not settled: 0.21 eV with the Fermi level in mid-gap (4.07 eV at the valence-band top and −5.02 eV at the conduction-band bottom), under the conditions of growth that favour the defect most, with a chemical potential, counted from the element at 0 K, of −5.54 eV for Sr, in equilibrium with O₂ gas at 1000 K and 1 bar and solid Sr₂Zr₇O₁₆ from the Materials Project. Under the conditions that favour it least, it costs 5.45 eV more. Where the energy is below zero, the defect would form until it had moved the Fermi level.", "At a charge of −1 the defect can capture an electron from the conduction-band bottom, which frees 4.18 eV. Its luminescence isn't settled, since its levels aren't, so these numbers are only for information. The atoms then move, by 6.6 amu^½ Å in mass-weighted distance, and give 1.24 eV to phonons, so the emission peaks at 2.93 eV. Of that relaxation, 0.46 eV is the correction for the cell's size, mostly for the ions' polarisation beyond it. The motion and its forces are only those within the cell. By the forces that set off that motion, the phonons' mean energy is 54 meV, and so the Huang–Rhys factor is 23. That makes the band 0.61 eV wide at half its height in the cold, and 0.69 eV at 300 K. The two states' parabolas cross 1.7 eV up, which is the classical barrier to capture without light. Any error in HSE06's gap passes into these energies.", "At a charge of +2, +1 and 0 at least one starting structure didn't settle, or rearranged the whole cell, and is left out. At a charge of 0 or above, the vacancy's holes can bond the anions around it in many ways. So further starting structures brought those anions together, or moved one towards the empty site. The most promising new structures, if any, were also relaxed in r²SCAN, and count where it finds them clearly lower. A still lower one isn't ruled out.", "These further numbers aren't settled. A state at a charge of +2 isn't counted, since the whole cell rearranged. If it is counted, then by r²SCAN's own states, at +2, 0 and −2, without the trapped one, (+2/0) lies 0.56 eV above the valence-band top.", "The remaining notes are on the crystal's structure and ground state.", "The crystal lies 10 meV per atom above another structure of this formula, a measured one (COD 1528398) in space group Pnma."]}, "run_times": {"this_property": ["Our DFT code, r²SCAN single point (10 atoms, 75 k-points): 4 s on 4 vCPUs (AMD EPYC).", "Our DFT code, HSE06 single point with band energies (10 atoms, 75 k-points, bands at 3 k-points): 31 s on 16 vCPUs (AMD EPYC).", "Our DFT code, r²SCAN single point with band energies (10 atoms, 5×5×5 k-mesh, bands at 4 k-points): 5 s on 4 vCPUs (AMD EPYC).", "Our DFT code, r²SCAN DFPT Γ-point phonons, permittivity and Born charges with their ground state (10 atoms, 75 k-points, further k-points of its own for the field's response): 15 s on 16 vCPUs (AMD EPYC).", "pydefect, finite-size charge corrections, 31 runs: 2 to 4 s each on 4 vCPUs, summing to 73 s.", "Its runs, timed or not, include those on the perfect crystal, and any on an element, but not those behind its hull of competing phases."]}}